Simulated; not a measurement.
{"formula": "Sr2InTaO6", "space_group": "C2/m", "property": "point defect", "of": {"defect": "Pm on Sr's site"}, "method": {"name": "r²SCAN supercell at one k-point, searched from several starting structures in PBEsol, corrected for its size, and set against HSE06's band edges, with the 4f electrons of Pm held in the core, as many as Pm³⁺ has", "program": "VASP 6.6.1, with our DFT code for the band edges and the permittivity, and pydefect 0.10.1 for the correction", "known_error": "This sort of defect wasn't checked systematically, but donors' levels deeper than 0.1 eV were 0.4 eV from measured ones on average, and anion vacancies' 0.6 eV; any level at which the 4f shell of Pm gains or loses an electron is missing, and so is any charge that needs one; formation energies were 0.5 eV off for Schottky and Frenkel pairs, nearly all in halides, and a like calculation of neutral oxygen vacancies was 0.8 eV off."}, "notes": ["Charges from +1 to −1 were calculated, in a supercell of 60 atoms whose images lie 9.9 Å apart. There, at one mean-value k-point, away from Γ, VASP relaxed eleven defect structures with PBEsol, and then, with r²SCAN, the best at each charge that the defect held. A relaxation stops, often at its first step in the second functional, once it is predicted to gain under 4 meV more in the first or 8 meV in the second, and that gain is counted. One that runs out of steps may have up to 50 meV left. The size correction (after Kumagai and Oba) uses a static permittivity of 18 to 32 by axis.", "The remaining notes are on the crystal's structure and ground state.", "In a wide-gap oxide of Ti, V, Nb, Ta, Mo or W, the gap in r²SCAN is typically 0 to 15% below the measured edge of absorption, by our tests."], "caution": "Some of these results are doubtful; see the notes after them.", "values": {"host_band_gap_eV": 5.72, "stable_charges": [1, 0, -1], "transition_levels": [{"charges": "+1/0", "above_valence_band_eV": 5.11, "below_conduction_band_eV": 0.61, "kind": "electron localised at the defect"}, {"charges": "0/-1", "above_valence_band_eV": 5.17, "below_conduction_band_eV": 0.55}], "formation_energy_with_fermi_level_at_valence_band_top_eV": {"+1": -3.11, "0": 2.0, "-1": 7.17}, "formation_energy_with_fermi_level_in_mid_gap_eV": -0.25, "growth_for_these_energies": {"favours_the_defect": "most", "chemical_potentials_from_elements_at_0_K_eV": {"Pm": -4.72, "Sr": -3.57}, "in_equilibrium_with": ["elemental In", "solid InO from Alexandria", "solid PmTaO₄ (structure by analogy)", "solid Pm₃TaO₇ (structure by analogy)"]}, "unpaired_electrons_outside_4f_shells": {"+1": 0, "0": 1, "-1": 0}, "capture_of_a_carrier": {"charge_before": 0, "captures": "hole", "zero_phonon_line_eV": 5.11, "relaxation_energy_eV": 0.99, "mean_phonon_energy_meV": 80, "huang_rhys_factor": 12.3, "classical_barrier_to_nonradiative_capture_eV": 4.32, "emission_peak_if_radiative_eV": 4.13, "emission_width_at_300_K_eV": 0.69}}, "structure": {"cell": {"a": 9.923, "b": 5.746, "c": 5.785, "beta": 125.39}, "sites": [["Sr", "4i", 0.2495, 0, 0.7412], ["In", "2a", 0, 0, 0], ["Ta", "2d", 0, 0.5, 0.5], ["O", "4i", 0.261, 0, 0.1848], ["O", "8j", 0.0415, 0.2585, 0.3029]], "relaxed_in": "r²SCAN", "starting_structure": "a calculated one from the Materials Project"}, "ground_state": {"method": "r²SCAN", "program": "our DFT code", "energy_above_hull_meV_per_atom": 0, "magnetic_order": "none"}, "notes_on_the_results": {"notes": ["Aligned by the mean electrostatic potential, HSE06's valence-band top lies 0.75 eV below r²SCAN's, and its conduction-band bottom 0.30 eV above r²SCAN's, whose gap is 4.67 eV with the supercell's settings. These values leave out spin–orbit coupling, which narrows the ground state's gap by 0.02 eV. Unless it is said below, a deep level stays put while those edges move, so its depth changes by that edge's shift.", "At the level (+1/0) the electron is localised on a single Ta (one with 6 O neighbours). Its energy is taken from the orbital that it fills, in the distorted cell with that orbital empty, since r²SCAN would spread it out, and moves with the conduction-band bottom from r²SCAN to HSE06.", "At a charge of +1, it has 7 O at 2.39 to 2.91 Å, where Sr had 7 O at 2.50 to 2.92 Å. At a charge of −1, it has 7 O at 2.23 to 2.69 Å, where Sr had 7 O at 2.50 to 2.92 Å (of which 1 O is now 3.66 Å away), and lies 0.3 Å off the site, and one O atom has moved 0.8 Å towards the defect's site. At a charge of 0 the defect has the localised electron. 75% of its orbital is on one Ta. The Ta's 6 bonds to O, of 1.96 to 2.02 Å, lengthen by between 0.01 and 0.10 Å.", "At a charge of 0 the defect can capture a hole from the valence-band top, which frees 5.11 eV. The atoms then move, by 1.9 amu^½ Å in mass-weighted distance, and give 0.99 eV to phonons, so the emission peaks at 4.13 eV. Of that relaxation, 0.38 eV is the correction for the cell's size, mostly for the ions' polarisation beyond it. The motion and its forces are only those within the cell. By the forces that set off that motion, the phonons' mean energy is 80 meV, and so the Huang–Rhys factor is 12. That makes the band 0.66 eV wide at half its height in the cold, and 0.69 eV at 300 K. The two states' parabolas cross 4.3 eV up, which is the classical barrier to capture without light. Any error in HSE06's gap passes into these energies. Stiff modes rule the phonons' mean energy, so the Huang–Rhys factor is a lower bound. This isn't the light of a transition within Pm's own d or f shells, which wasn't calculated. The hole is taken from its band's edge, though by this method it first traps itself in this crystal, by 0.60 eV, which would lower the zero-phonon line by as much. In our tests in GaN, this method's emission peaks were 0.15 to 0.9 eV too low.", "At a charge of −1 at least one starting structure didn't settle, or rearranged the whole cell, and is left out. The 4f electrons of Pm are held in the core, so any band edge, level or trapping that they would bring is left out.", "By this method an electron also traps itself in the perfect crystal, by 0.34 eV, so no more than the rest of its depth binds it to the defect.", "O₂ is taken as no richer than at 1000 K and 1 bar, and all else is at 0 K. With the Fermi level less than 3.11 eV above the valence-band top its energy is below zero, so it would form until it had pushed the Fermi level back.", "The charge 0 is stable by only 0.03 eV, which is within this method's error, so it may not be stable at all. Only the nearest neighbours are listed, so longer bonds may be left out. In such a compound of Ta, HSE06's gap may be too wide as well as too narrow, and the levels' depths err with it. The edges' error also passes into the formation energies of charged states, and of those with a shallow or localised carrier.", "Another form of this crystal is 4 meV per atom lower, so this one may be unstable to a distortion that this supercell can't hold."]}, "run_times": {"this_property": ["Our DFT code, r²SCAN single point (10 atoms, 4×4×4 k-mesh): 10 s on 4 vCPUs (AMD EPYC).", "Our DFT code, HSE06 single point with band energies (10 atoms, 48 k-points, bands at 4 k-points): 37 s on 16 vCPUs (AMD EPYC).", "Our DFT code, r²SCAN single point with band energies (10 atoms, 5×5×5 k-mesh, bands at 4 k-points): 11 s on 4 vCPUs (AMD EPYC).", "Our DFT code, r²SCAN DFPT Γ-point phonons, permittivity and Born charges with their ground state (10 atoms, 4×4×4 k-mesh, further k-points of its own for the field's response): 16 s on 16 vCPUs (AMD EPYC).", "pydefect, finite-size charge corrections, 16 runs: 2 to 5 s each on 4 vCPUs, summing to 47 s.", "Its runs, timed or not, include those on the perfect crystal, and any on an element, but not those behind its hull of competing phases."]}}